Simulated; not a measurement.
{"formula": "KBr", "space_group": "Fm-3m", "property": "the elastic constants, and the bulk, shear and Young's moduli", "method": {"name": "small strains, starting from the crystal as relaxed in BLYP", "program": "our DFT code", "run_in": "BLYP", "as_run": ["Our DFT code strained the relaxed crystal, in BLYP."], "in_general": "The cell is strained slightly along each independent direction, its atoms are relaxed, and the elastic constants are read from the stresses, in the ground state's own method and magnetic order. The moduli are Hill's means for a dense polycrystal at 0 K. They say how a perfect crystal gives at first, and nothing of when it yields or breaks. Our DFT code, VASP or ABINIT gives the forces and stresses, and our own scripts fit the constants to them. Outside our DFT code they also relax the atoms, and they correct VASP's stress for its cutoff."}, "notes": ["Our DFT code strained the relaxed crystal, in BLYP."], "structure": {"cell": {"a": 6.816}, "sites": [["K", "4a", 0, 0, 0], ["Br", "4b", 0.5, 0.5, 0.5]], "relaxed_in": "BLYP", "starting_structure": "a measured one from the Crystallography Open Database"}, "values": {"bulk_modulus_in_GPa": 12, "shear_modulus_in_GPa": 7, "Young's_modulus_in_GPa": 18}, "notes_on_the_results": {"notes": ["Elastic constants in GPa (atoms relaxed under strains of about 1%): C₁₁ = 26.1, C₁₂ = 5.0, C₄₄ = 5.5.", "A polycrystal, by Hill's mean: bulk modulus 12.0 GPa, shear modulus 7.1 GPa, Young's modulus 17.9 GPa, Poisson's ratio 0.25."]}, "run_times": {"this_calculation": ["Our DFT code, BLYP relaxation in a fixed cell for the elastic constants, 2 runs (2 atoms, 6×6×6 k-mesh, 1 step): 1 s each on 4 vCPUs (Intel Xeon)."]}}